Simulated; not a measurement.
{"formula": "AgMg2InSe4", "space_group": "I-42m", "property": "point defect", "of": {"defect": "Sr on Ag's site"}, "method": {"name": "r²SCAN+rVV10 supercell at one k-point, searched from several starting structures in PBEsol, corrected for its size, and set against HSE06's band edges", "program": "VASP 6.6.1, with our DFT code for the band edges and the permittivity, and pydefect 0.10.1 for the correction", "known_error": "Twenty donors' levels were 0.15 eV from measured ones on average, but the seven deeper than 0.1 eV were 0.4 off and the worst 1.4; formation energies were 0.5 eV off for Schottky and Frenkel pairs, nearly all in halides, and a like calculation of neutral oxygen vacancies was 0.8 eV off."}, "notes": ["Charges from +1 to −1 were calculated, in a supercell of 48 atoms whose images lie 11.2 Å apart. There, at one mean-value k-point, away from Γ, VASP relaxed eight defect structures with PBEsol, and then, with r²SCAN+rVV10, the best at each charge that the defect held. A relaxation stops, often at its first step in the second functional, once it is predicted to gain under 4 meV more in the first or 8 meV in the second, and that gain is counted. One that runs out of steps may have up to 50 meV left. The size correction (after Kumagai and Oba) uses a static permittivity of 8.0 to 8.3 by axis.", "Only the nearest neighbours are listed, so longer bonds may be left out.", "The remaining notes are on the crystal's structure and ground state.", "r²SCAN+rVV10 puts Cu's and Ag's filled d levels too high, so such a compound's gap is typically 0.6 to 1.1 eV too narrow, and can close."], "values": {"host_band_gap_eV": 2.21, "stable_charges": [1, 0], "transition_levels": [{"charges": "+1/0", "above_valence_band_eV": 2.18, "below_conduction_band_eV": 0.04, "kind": "shallow donor"}], "formation_energy_with_fermi_level_at_valence_band_top_eV": {"+1": 0.14, "0": 2.31, "-1": 5.12}, "formation_energy_with_fermi_level_in_mid_gap_eV": 1.25, "growth_for_these_energies": {"favours_the_defect": "most", "chemical_potentials_from_elements_at_0_K_eV": {"Sr": -4.45, "Ag": 0.0}, "in_equilibrium_with": ["the phases into which the crystal would decompose, in its place", "elemental Ag", "solid MgSe from the Materials Project", "solid SrIn₂Se₄ from the Materials Project"]}}, "structure": {"cell": {"a": 6.051, "c": 11.708}, "sites": [["Ag", "2a", 0, 0, 0], ["Mg", "4d", 0, 0.5, 0.25], ["In", "2b", 0, 0, 0.5], ["Se", "8i", 0.2457, 0.2457, 0.371]], "relaxed_in": "r²SCAN+rVV10", "starting_structure": "a calculated one from the Alexandria database"}, "ground_state": {"method": "r²SCAN+rVV10", "program": "our DFT code", "energy_above_hull_meV_per_atom": 17, "magnetic_order": "none"}, "notes_on_the_results": {"notes": ["Aligned by the mean electrostatic potential, HSE06's valence-band top lies 0.37 eV below r²SCAN+rVV10's, and its conduction-band bottom 0.17 eV above r²SCAN+rVV10's, whose gap is 1.67 eV with the supercell's settings. Unless it is said below, a deep level stays put while those edges move, so its depth changes by that edge's shift.", "The level (+1/0) is shallow: no deeper state of its electron was found by a search that began in PBEsol, and a hydrogen-like model with a calculated band mass of 0.18 free-electron masses binds it by roughly 0.037 eV. No negative state was found to be stable in the gap (though the crossing (+1/−1) lies only 0.28 eV inside the conduction band).", "At a charge of +1, it has 4 Se at 2.91 Å, where Ag had 4 Se at 2.65 Å.", "At a charge of −1 it or the atoms near it can rearrange, but the best such structure that was found misses being stable by 0.59 eV where it comes nearest: it has 4 Se at 2.88 to 2.98 Å and 1 In at 3.26 Å, where Ag had 4 Se at 2.65 Å, and lies 0.3 Å off the site, and one In atom has moved 0.9 Å towards the defect's site.", "These energies put the crystal 17 meV per atom above its competing phases of other formulas, which is within the functional's error, so it is taken as level with them, which narrows the chemical potentials' range or fixes them.", "At a charge of −1 the extra electrons spread widely from each of the search's usual starting structures that settled in PBEsol, whose conduction band lies too low. So three distorted starting structures were relaxed again at a k-point where that band lies 0.46 eV higher. The lowest structure that kept those electrons localised was relaxed in r²SCAN+rVV10 at the usual k-point, and kept them there too."]}, "run_times": {"this_property": ["Our DFT code, r²SCAN single point, 2 runs (8 atoms): 8 s (75 k-points) and 13 s (200 k-points) on 4 vCPUs (AMD EPYC).", "Our DFT code, r²SCAN single point with band energies, 3 runs (8 atoms): from 8 s (75 k-points, bands at 3 k-points) to 15 s (75 k-points, bands at 49 k-points) on 4 vCPUs (AMD EPYC), summing to 34 s.", "Our DFT code, HSE06 single point (8 atoms, 75 k-points): 34 s on 16 vCPUs (AMD EPYC).", "Our DFT code, r²SCAN DFPT Γ-point phonons, permittivity and Born charges with their ground state (8 atoms, 75 k-points, further k-points of its own for the field's response): 42 s on 16 vCPUs (AMD EPYC).", "pydefect, finite-size charge corrections, 14 runs: 2 to 3 s each on 4 vCPUs, summing to 37 s.", "Its runs, timed or not, include those on the perfect crystal, and any on an element, but not those behind its hull of competing phases."]}}